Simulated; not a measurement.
{"step": "AlH(N(CH3)2)* → AlH* + N(CH3)2*", "face": "W(110)", "about": "Part of a network of reactions for the thermal atomic layer deposition of W on itself. The slab was cut from the crystal at rev-vdW-DF2's lattice (a = 3.172 Å), and is 6.7 Å thick, with its lowest 50% of atoms held. In rev-vdW-DF2's tests of this slab with Cl, CO and an adatom, a finer k-mesh than the energies' moved an energy of adsorption by up to 0.04 eV (2.1%), a wider cell (where the site was the same) by 0.010 eV (0.5%), and more held layers by 0.02 eV (0.8%), where the percentages are of those energies' mean size.", "method": "Plane-wave PAW DFT in our DFT code. rev-vdW-DF2 made the structures and vibrations, from starts that learned potentials proposed, and r²SCAN+rVV10, optB88-vdW and RPBE are single points on those structures. optB88-vdW is close kin to rev-vdW-DF2, so their agreement shows little, and RPBE has no dispersion, so it binds large fragments too weakly. A star marks what is adsorbed. Each fragment is alone in its cell on a clean face, where a film that grows is crowded and rough. Energies are electronic, with no zero-point energy unless they say so. The slab is W64, with its lowest 32 atoms held, in a cell of 1.14 nm² by 25 Å, with a dipole correction. Its k-mesh is 3×3 for structures and 3×3 for energies, which are extrapolated from a Gaussian smearing of 0.2 eV. Each energy had a search for lower electronic states. rev-vdW-DF2's also tested for a magnet, and the other methods have spin only where it found one. Wavenumbers are with the slab held still, so by the reduced mass the stretch of a bond to one of its atoms is too low, by up to about half where that atom is much the lighter. Reactants and products are each at their lowest found, and apart, from runs that aren't among those timed here. Atoms count as bonded within 1.22 times the sum of their covalent radii plus 0.1 Å, and hollows of different stacking aren't told apart.", "search": "The learned potential PET-MAD began 18 scans and 40 guesses with the bonds half made, and refined the lowest, which it also tried at 24 other places. Another learned potential climbed from 32 copies of the lowest tops. DFT tried 2 of the lowest paths, and a lower one may exist. Moves between sites and conformers are taken to be faster than the step. One calculator jumped between all these structures, which is the likely cause of any warning on its trajectory's energy.", "known_errors": ["Against 15 barriers of small molecules on Ru, Rh, Ir and NiAl, derived from measurements (three are those of functionals that match molecular beams, one of them RPBE), the mean absolute error was 0.41 eV (46% of the mean size) in rev-vdW-DF2, 0.50 (55%) in r²SCAN+rVV10, 0.35 (39%) in optB88-vdW and 0.16 (18%) in RPBE. On average rev-vdW-DF2 put the 7 from the gas 0.56 eV (77%) too low, the 5 splittings on the surface 0.29 eV (31%) too low and the 3 recombinations 0.28 eV (22%) too high. In rev-vdW-DF2, 29 differences between them of over 0.2 eV (0.87 on average) were 58% off, and 86% had the right sign. So rev-vdW-DF2 missed our pass mark (0.2 eV and 25%, with differences under 50% off and 85% right in sign). RPBE met it. Trends between faces are barely tested. No measured case had a halogen, a precursor or a large ligand, or was on Mo or a silicide.", "In all 26 whole reactions that were checked against tabulated enthalpies (of metal halides, carbonyls and RuO₄), all four methods put the way from the gaseous precursor to the film too far uphill, by a mean 1.6 to 1.9 eV a molecule (47% to 57% of the mean size). Their spread doesn't show this error, and how it's shared among the steps is unknown.", "A random 162 steps were searched again on PET-MAD alone, about three times as hard and from another seed. In rev-vdW-DF2 its top was over 0.1 eV lower (about 14% of a typical barrier) in 24, and that much higher in 11. Only 10 of the lower ones were converged saddles that lead to the products, and those were at most 0.5 eV lower.", "As a test of the program alone, VASP made r²SCAN+rVV10 single points on the same structures for 1099 steps of smaller fragments without spin. Its barriers differed from our DFT code's by a mean 0.004 eV (0.6% of their mean size), and by at most 0.03."], "outcome": "The top is a saddle that was converged on DFT's forces, with a negative curvature along its mode. DFT relaxations from its two sides gave the structures before and after it. Those could stop at 0.05 eV/Å, so either may be a shelf and no true minimum.", "top_above_the_reactants_eV": {"rev-vdW-DF2": 0.65, "r²SCAN+rVV10": 0.74, "optB88-vdW": 0.68, "RPBE": 0.66, "range": "0.09 eV, 13% of their mean size (0.09 eV without RPBE)"}, "reaction_energy_eV": {"rev-vdW-DF2": 0.04, "r²SCAN+rVV10": 0.03, "optB88-vdW": 0.09, "RPBE": 0.11, "range": "0.08 eV, of values near zero (0.06 eV without RPBE)", "signs": "too near zero to tell"}, "rates": {"about": "By transition-state theory, at kT/h over the highest in free energy of the top and the two sides, with no tunnelling, diffusion or count of equivalent paths. Where two fragments meet, a constant is per site, and is to be multiplied by both coverages. The adsorbate's atoms vibrate harmonically on a rigid slab, with imaginary modes and those under 50 cm⁻¹ raised to that, which understates the entropy of what is loosely bound.", "°C": [200, 300, 400], "forward": {"rev-vdW-DF2_zero_point_change_to_the_top_eV": -0.06, "rev-vdW-DF2_prefactor_over_the_top_at_300_°C_per_s": "2.2e+13", "log10_rate_constant_per_s": {"rev-vdW-DF2": [6.9, 8.1, 8.9], "r²SCAN+rVV10": [6.0, 7.3, 8.3], "optB88-vdW": [6.7, 7.9, 8.7], "RPBE": [6.8, 8.0, 8.8], "range": [0.9, 0.8, 0.6], "range_without_RPBE": [0.9, 0.8, 0.6]}}, "backward": {"rev-vdW-DF2_zero_point_change_to_the_top_eV": 0.01, "rev-vdW-DF2_prefactor_over_the_top_at_300_°C_per_s": "4.0e+12", "log10_rate_constant_per_s": {"rev-vdW-DF2": [5.9, 7.1, 7.9], "r²SCAN+rVV10": [5.0, 6.3, 7.3], "optB88-vdW": [6.2, 7.4, 8.1], "RPBE": [6.6, 7.6, 8.4], "range": [1.6, 1.3, 1.1], "range_without_RPBE": [1.2, 1.1, 0.8]}}}, "in_rev-vdW-DF2": {"apart": {"AlH(N(CH3)2)*": "Al to 3 W; N to 1 W; H to 1 W", "AlH*": "Al to 4 W; H to 1 W", "N(CH3)2*": "N to 2 W"}, "along_the_path": {"before": {"eV_against_the_top_on_the_structures_mesh": -0.64, "parting_Al1–N6_Å": 1.93, "bonded": "Al to 4 W; N to 1 W; H to 1 W"}, "top": {"eV_against_the_top_on_the_structures_mesh": 0.0, "parting_Al1–N6_Å": 2.94, "bonded": "Al to 4 W; N to 1 W; H to 1 W"}, "after": {"eV_against_the_top_on_the_structures_mesh": -0.59, "parting_Al1–N6_Å": 3.72, "bonded": "Al to 4 W; N to 2 W; H to 1 W"}}, "at_the_top": {"bonds_to_the_slab_Å": {"Al1–W(s)": [2.57, 2.64, 2.91, 3.04], "N6–W(s)": [2.05], "H11–W(s)": [1.86]}, "own_bonds_Å": {"C2–N6": 1.47, "N6–C7": 1.47, "Al1–H11": 1.77}, "bader_charge_e": -0.14, "bader_charges_e": {"Al1": 0.92, "C2": 0.29, "N6": -1.09, "C7": 0.31}, "work_function_eV": {"clean": 5.02, "with_it": 4.25}, "d_band_centre_of_the_bonded_atoms_when_clean_eV": 0.0, "largest_move_of_a_slab_atom_Å": 0.21, "wavenumbers_cm-1": "123i 74 89 112 154 195 213 260 262 285 326 443 508 909 993 1040 1093 1096 1112 1182 1349 1365 1382 1392 1409 1418 1430 2859 2864 2915 2926 2941 2952", "structure_Å": "Al1 0.00 0.00 2.04; C2 3.26 -1.47 3.00; H3 3.99 -2.27 3.22; H4 3.77 -0.65 2.47; H5 2.87 -1.08 3.96; N6 2.16 -2.00 2.18; C7 1.43 -2.98 2.99; H8 2.09 -3.83 3.25; H9 0.55 -3.37 2.45; H10 1.08 -2.52 3.93; H11 -0.78 -1.59 1.90; W(s) 1.92 -1.48 0.21; W(s) 1.05 1.18 0.00; W(s) -0.87 -1.49 0.04; W(s) -1.74 1.17 0.02"}}, "run_times": ["a search for a fragment's poses with the learned potential PET-MAD (75 atoms): 267 s on 16 vCPUs (Intel Xeon).", "a search for a step's saddles with the learned potential PET-MAD (75 atoms): 414 s on 16 vCPUs (AMD EPYC).", "rev-vdW-DF2 search for a saddle and its ends in our DFT code, with the learned potential PET-MAD choosing the steps (75 atoms): 1,923 s on 16 vCPUs (Intel Xeon).", "rev-vdW-DF2 relaxation of a slab in our DFT code (64 atoms): 78 s on 16 vCPUs (Intel Xeon).", "rev-vdW-DF2 single point on a slab in our DFT code, with a search for lower electronic states, 3 runs (64 to 75 atoms): 122 to 330 s each on 16 vCPUs (AMD EPYC, Intel Xeon).", "r²SCAN+rVV10 single point on a slab in our DFT code, with a search for lower electronic states, 2 runs (64 to 75 atoms): 151 to 298 s each on 16 vCPUs (AMD EPYC).", "optB88-vdW single point on a slab in our DFT code, with a search for lower electronic states, 2 runs (64 to 75 atoms): 45 to 186 s each on 16 vCPUs (AMD EPYC, Intel Xeon).", "RPBE single point on a slab in our DFT code, with a search for lower electronic states, 2 runs (64 to 75 atoms): 29 to 90 s each on 16 vCPUs (AMD EPYC, Intel Xeon).", "searches for saddles and their ends with a learned potential, and not DFT (75 atoms): 12 s on one shared H100.", "rev-vdW-DF2 force constants of an adsorbate by finite differences in our DFT code, 2 runs (75 atoms): 2,617 to 3,247 s each on 16 vCPUs (Intel Xeon)."]}